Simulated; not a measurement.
{"formula": "Nb3Ir", "space_group": "Pm-3n", "property": "relaxed structure and ground state", "method": {"name": "MS2", "program": "VASP 6.6.1", "in_general": "The crystal is relaxed with density functional theory in VASP, a plane-wave PAW code, using MS2, a meta-GGA functional, with spin. DFT starts from a learned potential's guess (PET-MAD or PET-OMat) where that lies near the starting structure, and from the starting structure too where the guess goes far. A few collinear magnetic orders are tried wherever a moment survives, and the relaxation keeps the starting symmetry unless such an order lowers it. All this is at 0 K, for perfectly ordered crystals, without zero-point energy, spin–orbit coupling, a Hubbard U or long-range dispersion forces. VASP gives the energies, forces and stresses, and our own optimiser moves the atoms and the cell, with the stress corrected for the finite cutoff. In our tests, runs on one structure settled in states up to 0.17 eV per atom apart, and volumes were up to 8% too small."}, "structure": {"cell": {"a": 5.125}, "sites": [["Nb", "6c", 0.25, 0, 0.5], ["Ir", "2a", 0, 0, 0]], "relaxed_in": "MS2", "starting_structure": "a measured one from the Crystallography Open Database", "before_relaxation": {"space_group": "Pm-3n", "cell": {"a": 5.131}, "sites": [["Nb", "6c", 0.25, 0, 0.5], ["Ir", "2a", 0, 0, 0]]}}, "values": {"volume_Å3_per_atom": 16.83, "density_g_per_cm3": 11.62, "formation_energy_eV_per_atom": -0.438, "band_gap_eV": 0.0, "magnetic_order": "none"}, "measured": ["Measured at an unlisted temperature: a = 5.131 Å (Geller et al., Journal of the American Chemical Society 77, 1502, 1955; COD 4124664). The relaxed volume is 0.3% smaller."], "notes_on_the_results": {"notes": ["Relaxed Nb₃Ir: space group Pm-3n, 8 atoms in the primitive cell, 16.83 Å³ per atom, 11.62 g/cm³", "Neighbours: Nb has 10 Nb (2 at 2.56 and 8 at 3.14 Å) and 4 Ir at 2.86 Å. Ir has 12 Nb at 2.86 Å [icosahedron].", "Formation energy: −0.438 eV per atom, from bcc Nb (space group Im-3m) and fcc Ir (space group Fm-3m).", "Magnetism: no moments. No lower state came from starting with parallel or opposed spins.", "Band gap (MS2): none, so it is a metal. The density of states at the Fermi level, averaged over about 0.1 eV, is 0.64 per eV per atom."]}, "run_times": {"this_calculation": ["VASP, MS2 single point, 8 runs (8 atoms): from 61 s (32 k-points, spin-polarised, light settings) to 3.6 min (256 k-points, spin-polarised, light settings) on 4 vCPUs, summing to 20 min.", "VASP, MS2 single point (16 atoms, 128 k-points, spin-polarised, light settings): 6.0 min on 16 vCPUs (AMD EPYC).", "The learned potential PET-OMat, finite-difference Hessian to precondition DFT's relaxation (8 atoms): 7 s on 4 vCPUs (Intel Xeon).", "VASP, MS2 relaxation (8 atoms, 128 k-points, 3 steps): 3.4 min on 4 vCPUs (Intel Xeon).", "VASP, MS2 single point with band energies (8 atoms, 500 k-points, bands at 44 k-points): 5.0 min on 4 vCPUs (Intel Xeon).", "Together these used 3.5 vCPU-hours."]}}